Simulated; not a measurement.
{"formula": "C14H14O3", "space_group": "P2_1", "property": "refractive index and optical absorption", "method": {"name": "r²SCAN+rVV10 by independent particles, moved to HSE06's gap, without excitons, local fields, phonons or spin–orbit coupling", "program": "dft", "known_error": "In our tests on three crystals of molecules or rare-gas atoms the refractive index was 6 to 9% too high, partly because their relaxed cells are denser than the measured ones."}, "notes": ["Local fields, which are strong in a molecule or a molecular ion, would lower the index most along its bonds, and can halve the birefringence, though they hardly changed a carbonate's.", "The onsets rest on HSE06's gap, which is too narrow in such crystals, and leave out excitons, which lower a real edge and so take back much of that error, or reverse it. In our two tests, that gap lay 0.3 and 0.4 eV above the measured edge of absorption.", "Coordinates of k are in the reciprocal axes of the conventional cell.", "The remaining notes are on the crystal's structure and ground state.", "In a crystal of molecules, the gap in r²SCAN+rVV10 was typically 35 to 45% narrower than by G₀W₀ in our tests."], "values": {"refractive_index_at_long_wavelengths": 1.79, "electronic_permittivity": 3.19, "refractive_index_at_589_nm": 1.85, "refractive_index_at_589_nm_by_polarisation": {"perpendicular to the bc plane": 1.62, "along b": 1.81, "along c": 2.09}, "birefringence_at_long_wavelengths": 0.394, "birefringence_at_589_nm": 0.477, "abbe_number": 15, "onset_of_direct_absorption_at_1_per_μm_eV": 3.9, "onset_above_band_gap_eV": 0.09, "onset_of_direct_absorption_at_10_per_μm_eV": 3.9, "direct_absorption_at_589_nm_per_μm": 0, "efficiency_of_an_ideal_solar_cell_0.5_μm_thick_by_direct_absorption_percent": 0.1}, "structure": {"cell": {"a": 7.599, "b": 5.612, "c": 13.204, "beta": 93.52}, "sites": [["C", "2a", 0.0244, 0, 0.4039], ["C", "2a", 0.1242, 0.7888, 0.3627], ["C", "2a", 0.1468, 0.5613, 0], ["C", "2a", 0.1487, 0.6726, 0.1805], ["C", "2a", 0.175, 0.6212, 0.902], ["C", "2a", 0.1865, 0.8339, 0.2573], ["C", "2a", 0.1959, 0.7178, 0.0807], ["C", "2a", 0.2599, 0.8377, 0.8797], ["C", "2a", 0.2821, 0.0426, 0.2363], ["C", "2a", 0.2849, 0.9336, 0.0584], ["C", "2a", 0.2861, 0.729, 0.4304], ["C", "2a", 0.3182, 0.9898, 0.9566], ["C", "2a", 0.3301, 0.0902, 0.1398], ["C", "2a", 0.3601, 0.0894, 0.7502], ["H", "2a", 0.0226, 0.4565, 0.522], ["H", "2a", 0.0407, 0.63, 0.3582], ["H", "2a", 0.089, 0.5447, 0.6474], ["H", "2a", 0.0774, 0.5097, 0.1954], ["H", "2a", 0.0815, 0.3956, 0.0167], ["H", "2a", 0.1099, 0.1555, 0.412], ["H", "2a", 0.1292, 0.5075, 0.8396], ["H", "2a", 0.292, 0.2459, 0.7777], ["H", "2a", 0.3157, 0.1685, 0.2968], ["H", "2a", 0.3534, 0.0888, 0.6676], ["H", "2a", 0.3852, 0.1553, 0.9415], ["H", "2a", 0.3994, 0.2534, 0.1239], ["H", "2a", 0.4381, 0.461, 0.4681], ["H", "2a", 0.4979, 0.094, 0.7795], ["O", "2a", 0.2758, 0.8753, 0.7791], ["O", "2a", 0.3264, 0.5004, 0.4282], ["O", "2a", 0.3718, 0.8801, 0.4785]], "relaxed_in": "r²SCAN+rVV10", "starting_structure": "a measured one from the Crystallography Open Database"}, "ground_state": {"method": "r²SCAN+rVV10", "program": "dft", "energy_above_hull_meV_per_atom": 158, "magnetic_order": "none"}, "notes_on_the_results": {"notes": ["Every transition is moved up by 0.71 eV, which makes the least direct gap 3.90 eV, as in HSE06. The band gap in HSE06 is 3.81 eV, and without phonons nothing is absorbed between the two.", "The transition across r²SCAN+rVV10's least direct gap, at the zone-boundary point k = (0.5, 0, −0.5), is weak: its Kane energy 2|p|²/m is 0.52 eV, as a mean over polarisations. The first transition at that point whose mean Kane energy is 1 eV or more lies 0.74 eV higher. But absorption is strong just above that gap, so the transition across the least direct gap doesn't describe the edge.", "Some polarisation reaches 1 per μm at 3.90 eV, and at 3.98 eV all of them do, a spread of 0.08 eV. The first polarisation lies along b and the last at 38° from a, 90° apart.", "Up to 11 eV, the mean ε₂, smoothed by 0.1 eV, has 6 peaks, of which the lowest in energy and the most prominent are 2.3 at 4.0 eV, 9.6 at 4.7 eV, 3.8 at 5.3 eV and 1.7 at 7.6 eV."]}, "run_times": {"this_property": ["HSE06 single point with band energies (62 atoms, 12 k-points, bands at 7 k-points): 42 s on 16 vCPUs (AMD EPYC).", "r²SCAN+rVV10 single point with independent-particle optics (62 atoms, 36 k-points, 18-point k-mesh for the optics, 230 bands, k·p interpolation between the k-points): 43 s on 16 vCPUs (Intel Xeon).", "r²SCAN+rVV10 single point with independent-particle optics (62 atoms, 36 k-points, 1 k-point for the optics, 85 empty bands): 20 s on 16 vCPUs (AMD EPYC).", "Together these used 28 vCPU-minutes."]}}